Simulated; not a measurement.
{"material": "amorphous Mo₇₂Ni₂₈", "nominal_atomic_percent": {"Mo": 72.0, "Ni": 28.0}, "how_its_cells_were_made": "The learned potential PET-MAD-S 1.6 cooled 6 melts of about 100 atoms (starting temperature 1800 to 2000 K) at 14 to 48 K/ps, with its pressure corrected to DFT's, to 45% of their starting temperature, and then to 300 K in a few ps. VASP, in r²SCAN at one k-point, without spin, then relaxed each glass's atoms and volume at 0 K. So fast a quench leaves more disorder than a real glass has, and the composition may really crystallise or unmix.", "cell": "Number 5 of 6. One cell's values scatter about the glass's.", "atoms_in_the_cell": {"Mo": 72, "Ni": 28}, "structure": {"method": "A learned potential's quench, relaxed in r²SCAN by VASP.", "cubic_cell_side_angstrom": 11.306, "positions_angstrom": {"Mo": [[1.11, 8.19, 2.47], [3.15, 6.42, 2.84], [8.23, 1.71, 10.91], [10.0, 9.74, 1.88], [3.32, 6.31, 7.76], [2.04, 2.61, 10.21], [3.82, 7.58, 9.99], [10.69, 7.53, 0.01], [0.83, 1.81, 5.18], [8.14, 7.24, 4.5], [4.11, 10.04, 9.75], [8.8, 7.42, 6.93], [1.91, 9.02, 7.98], [4.72, 11.12, 5.21], [6.87, 4.31, 0.12], [9.23, 2.87, 5.04], [9.35, 7.19, 2.32], [2.72, 10.77, 3.57], [0.12, 4.67, 10.8], [11.04, 11.25, 8.1], [4.11, 8.78, 6.8], [3.66, 3.34, 8.31], [3.28, 8.9, 1.24], [7.38, 5.5, 8.44], [8.87, 5.78, 11.26], [5.67, 0.79, 0.15], [1.15, 6.81, 9.33], [5.49, 1.77, 7.14], [2.1, 8.28, 5.08], [0.53, 2.31, 0.91], [6.36, 2.55, 4.46], [10.12, 0.34, 5.64], [0.44, 6.6, 6.74], [8.72, 1.5, 3.08], [0.04, 5.54, 1.98], [9.5, 4.88, 6.9], [2.9, 3.81, 3.98], [8.57, 9.88, 7.49], [7.2, 10.43, 10.05], [4.56, 3.21, 0.07], [6.19, 8.19, 8.41], [3.36, 1.92, 5.61], [6.57, 9.18, 5.51], [1.67, 0.13, 9.79], [8.27, 4.52, 2.77], [8.49, 1.06, 8.38], [4.5, 1.69, 2.8], [2.39, 4.14, 1.49], [5.66, 8.98, 0.37], [5.26, 4.31, 6.63], [5.89, 10.75, 7.9], [7.64, 10.91, 1.44], [0.69, 4.24, 8.32], [8.9, 9.73, 4.31], [4.6, 6.01, 0.71], [7.56, 0.65, 5.91], [7.31, 4.97, 5.2], [9.99, 10.42, 10.47], [8.48, 8.04, 9.54], [10.95, 9.09, 6.28], [1.21, 9.17, 10.76], [0.99, 10.84, 1.46], [5.33, 4.4, 2.86], [9.12, 3.7, 9.37], [6.32, 2.84, 9.35], [6.81, 6.62, 1.81], [3.66, 6.18, 5.31], [3.15, 0.54, 0.7], [1.65, 10.9, 6.11], [4.33, 8.7, 3.64], [2.83, 4.97, 10.25], [11.27, 3.44, 3.3]], "Ni": [[4.2, 1.24, 9.55], [10.74, 8.6, 8.7], [10.75, 1.82, 9.85], [5.07, 10.63, 2.21], [1.55, 1.86, 7.67], [3.42, 0.09, 7.64], [0.19, 4.11, 5.75], [6.8, 2.42, 1.79], [10.44, 2.43, 7.34], [11.02, 0.81, 3.16], [6.53, 6.81, 10.58], [5.72, 6.77, 4.01], [6.76, 11.26, 3.72], [2.41, 4.25, 6.39], [7.65, 3.16, 7.06], [5.98, 6.8, 6.44], [10.08, 6.17, 8.94], [1.17, 5.8, 4.35], [1.97, 1.76, 2.85], [10.01, 0.8, 0.94], [9.51, 3.39, 0.94], [6.84, 8.9, 2.85], [1.92, 6.73, 0.49], [8.13, 8.52, 0.54], [0.27, 10.0, 4.02], [10.81, 7.68, 4.35], [9.97, 5.44, 4.42], [5.15, 5.2, 9.41]]}}, "density": {"method": "The volume that VASP's r²SCAN gave after the learned potential's quench.", "known_error": "Against 31 measured amorphous metals it was 3% high on average, and its root-mean-square error in a change was 9%.", "g_per_cm3": 9.83}, "resistivity": {"method": "Calculated by the Kubo–Greenwood formula, in r²SCAN without spin, by our plane-wave PAW DFT code, at 500 eV on a shifted 3×3×3 mesh. The formula's delta function is broadened to a half-width of 0.1 eV at 1/e of its height. The conductivity is averaged over the axes. The structure is VASP's relaxed one, with no thermal motion, so the temperature enters only by the Fermi function. Spin–orbit coupling, localisation beyond the cell, and a real sample's impurities, voids and surfaces are left out.", "known_error": "It narrowly missed our bar on 93 measured amorphous metals with under 40% of Mn, Fe and Co. It was about 10% low on average, and the root-mean-square error of the logarithm was 26% (32% among films), against 53% for one constant. By a split made afterwards, the 71 that are based on transition metals give 21% against 28%, with 83% of clearly different pairs in the right order, where our bar is 85%. All ten that measure over 300 µΩ cm came out at 0.4 to 0.7 of that. Only one of the 93 held nitrogen, and none was a boride or phosphide of an early transition metal.", "at_300_k_microohm_cm": 112.0, "at_other_broadenings_microohm_cm": {"0.05 eV": 113.0, "0.2 eV": 112.0, "0.4 eV": 108.0}, "notes_on_the_results": {"cautions": ["Among the checked alloys that were calculated at 100 to 200 µΩ cm, one constant did as well as this method (22%), so a small difference from another such alloy may not be real."]}}, "density_of_states": {"method": "Our sums over the same levels, in r²SCAN without spin, by our plane-wave PAW DFT code, each broadened by exp(−x²/s²) with s = 0.15 eV, and counting both spins.", "known_error": "It wasn't checked against measurements. A measured Sommerfeld coefficient is larger than the bare one, by the electrons' coupling to vibrations and spins.", "at_the_fermi_level_per_ev_and_atom": 0.87}, "run_times": ["r²SCAN ground state and Kubo–Greenwood sums in our DFT code (100 atoms): 329 s on 16 vCPUs (AMD EPYC)."]}